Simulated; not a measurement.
{"formula": "ScCu2Au8", "space_group": "C2/m", "property": "electric field gradients and quadrupole couplings", "method": {"name": "r²SCAN", "program": "dft", "known_error": "These runs use's own PAW data, which differ from the ground state's."}, "notes": ["The gradients are for atoms at rest. Vzz is the tensor's principal value of largest size. A coupling is the size of eQVzz/h, for the isotope's tabulated quadrupole moment Q (Stone, IAEA, INDC(NDS)-0833, 2021). A site's number counts its element's sites in the structure's order.", "Spin–orbit coupling is left out, which can move the gradients at and beside Au. In our tests it moved some heavy elements' by next to nothing, and Bi's in Bi₂Se₃ by over half."], "caution": "Some of these results are doubtful; see the notes after them.", "values": {"sites": {"Sc": {"Vzz_1e21_V_per_m2": -0.93, "asymmetry": 0.31, "isotope": "45Sc", "quadrupole_coupling_size_MHz": 4.97, "highest_NQR_line_MHz": 1.05}, "Cu": {"Vzz_1e21_V_per_m2": -0.65, "asymmetry": 0.03, "isotope": "63Cu", "quadrupole_coupling_size_MHz": 3.44, "highest_NQR_line_MHz": 1.72}, "Au1": {"Vzz_1e21_V_per_m2": 7.29, "asymmetry": 0.57, "Vzz_axis": "at 50° to its shortest bond (to Cu)", "isotope": "197Au", "quadrupole_coupling_size_MHz": 96.5, "highest_NQR_line_MHz": 50.8}, "Au2": {"Vzz_1e21_V_per_m2": 6.29, "asymmetry": 0.02, "Vzz_axis": "along a (towards a neighbouring Sc)", "isotope": "197Au", "quadrupole_coupling_size_MHz": 83.2, "highest_NQR_line_MHz": 41.6}, "Au3": {"Vzz_1e21_V_per_m2": 10.0, "asymmetry": 0.73, "Vzz_axis": "at 41° to its shortest bond (to Cu)", "isotope": "197Au", "quadrupole_coupling_size_MHz": 133, "highest_NQR_line_MHz": 72.1}, "Au4": {"Vzz_1e21_V_per_m2": -6.87, "asymmetry": 0.05, "Vzz_axis": "at 42° to its shortest bond (to Cu)", "isotope": "197Au", "quadrupole_coupling_size_MHz": 90.9, "highest_NQR_line_MHz": 45.5}}}, "structure": {"cell": {"a": 14.518, "b": 4.082, "c": 6.508, "beta": 108.27}, "sites": [["Sc", "2a", 0, 0, 0], ["Cu", "4i", 0.2774, 0, 0.3603], ["Au", "4i", 0.1045, 0, 0.4623], ["Au", "4i", 0.1816, 0, 0.9243], ["Au", "4i", 0.3545, 0, 0.7951], ["Au", "4i", 0.4551, 0, 0.2715]], "relaxed_in": "r²SCAN", "starting_structure": "a calculated one from the Alexandria database"}, "ground_state": {"method": "r²SCAN", "program": "dft", "energy_above_hull_meV_per_atom": 28, "magnetic_order": "none"}, "notes_on_the_results": {"notes": ["By Löwdin's projections in the DFT code, Au1's d orbitals hold 9.75 electrons, and dxy + dx²−y² − (dxz + dyz)/2 − dz² is 0.00, with z along the axis of Vzz; Au3's d orbitals hold 9.72 electrons, and dxy + dx²−y² − (dxz + dyz)/2 − dz² is 0.00, with z along the axis of Vzz; Au4's d orbitals hold 9.71 electrons, and dxy + dx²−y² − (dxz + dyz)/2 − dz² is −0.02, with z along the axis of Vzz. These counts move charge from anions to cations, so they compare only between sites with like neighbours, and to about 0.03 electron. A positive imbalance makes Vzz more positive, but uneven p orbitals, which aren't counted, often outweigh it.", "The gradient at Au1, Au2, Au3 and Au4 is less sure than the known error says. Those of linear gold(I) were 11 to 38% too small, and those of square-planar gold(III) up to 1.9 mm/s off, most of all where the measured one is near zero.", "At Sc and Cu, a coarser mesh of k-points may change the gradient by up to a quarter, or by 0.04 × 10²¹ V/m² where it is small."]}, "run_times": {"this_property": ["r²SCAN single point with electric field gradients (11 atoms, 1,152 k-points): 34 s on 16 vCPUs (Intel Xeon).", "r²SCAN single point with electric field gradients on a coarser k-mesh as a check (11 atoms, 512 k-points): 2.1 min on 4 vCPUs (Intel Xeon).", "r²SCAN single point (11 atoms, 512 k-points): 28 s on 16 vCPUs (Intel Xeon).", "Together these used 25 vCPU-minutes."]}}